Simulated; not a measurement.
{"formula": "La5BiAs4", "space_group": "I4/mmm", "property": "band gap", "method": {"name": "HSE06, without phonons or spin–orbit coupling, but for the values that name the coupling", "program": "dft", "known_error": "In our tests HSE06 closed several narrow gaps, of up to 0.3 eV, and an optical one of 0.75 eV. A zero can also be false where the real crystal has a lower symmetry."}, "values": {"band_gap_eV": 0.0, "band_gap_with_spin_orbit_eV": 0.0}, "structure": {"cell": {"a": 4.438, "c": 31.304}, "sites": [["La", "2a", 0, 0, 0], ["La", "4e", 0, 0, 0.2005], ["La", "4e", 0, 0, 0.3954], ["Bi", "2b", 0, 0, 0.5], ["As", "4e", 0, 0, 0.1016], ["As", "4e", 0, 0, 0.2986]], "relaxed_in": "r²SCAN+rVV10", "starting_structure": "a calculated one from the Alexandria database"}, "ground_state": {"method": "r²SCAN+rVV10", "program": "dft", "energy_above_hull_meV_per_atom": 38, "band_gap_eV": 0.0, "band_gap_with_spin_orbit_eV": 0.0, "magnetic_order": "none"}, "notes_on_the_results": {"notes": ["The valence and conduction bands overlap, by at least 0.26 eV.", "When HSE06 is made self-consistent with spin–orbit coupling, any gap is still under 0.05 eV.", "The remaining notes are on the crystal's structure and ground state.", "Spin–orbit coupling takes the ground state's density of states at the Fermi level from 0.06 to 0.09 per eV per atom."]}, "run_times": {"this_property": ["HSE06 single point with band energies (10 atoms, 49 k-points, bands at 8 k-points): 35 s on 16 vCPUs (Intel Xeon).", "HSE06+SOC single point with band energies (10 atoms, 49 k-points, bands at 3 k-points): 3.4 min on 32 vCPUs (Intel Xeon).", "Together these used 2.0 vCPU-hours."]}}